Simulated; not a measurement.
{"subject": "Diffusion of one Mo adatom on W(110) with Cu in a quarter of its top layer", "series": ["Adatoms on W(110) with Cu in a quarter of its top layer, in which the adatom changes", "Mo adatoms on W(110), with a solute in a quarter of its top layer, in which the solute changes"], "substrate": "The cell has Cu₄W₆₀ and one adatom, in 10.95 × 10.95 Å at 109°, and is 22.2 Å high. It was cut from the bcc crystal (a = 3.162 Å in r²SCAN+rVV10), with close-packed rows along x, and its lowest 32 atoms are held. The added element's arrangement is a chosen model, p(2×2), and wasn't compared with others, such as mixed, clustered or misfitted ones. The clean slab was relaxed in each semilocal method, also from one random shake, which found nothing lower by over 0.02 eV. No other reconstruction was tried, whatever the real face does.", "method": {"r²SCAN+rVV10": "Plane-wave PAW in the DFT code, with a cutoff of 450 eV (the middle of a smooth one), 3 × 3 k-points centred on Γ, Gaussian smearing of 0.15 eV extrapolated to zero, and a dipole correction. Sites and saddles were run without spin, unless a test of each found a lower magnetic state. Each site and saddle is converged to 0.03 eV/Å on DFT's own forces, and each saddle's DFT curvature along its path is negative or nearly zero, unless a doubt says otherwise. Forces had an SCF tolerance of 1e-6 eV an atom, which is looser than the default. Each energy had the default, and the program's search for lower electronic states.", "PBEsol": "Converged in the same way at its own lattice constant (-0.2%), with a cutoff of 420 eV. Its points began at r²SCAN+rVV10's, and it had no search of its own for other sites or paths.", "RPBE": "Converged in the same way at its own lattice constant (+1.1%), with a cutoff of 420 eV. Its points began at r²SCAN+rVV10's, and it had no search of its own for other sites or paths.", "search": "The learned potential PET-MAD-S v1.6.0 and then PET-OMat-S v1.0.0, corrected to this case's 32 r²SCAN+rVV10 points, proposed the structures. From 14 unlike places it found 2 sites and traced 4 paths between sites, and 5 exchanges with one surface atom, of which DFT followed the lowest if it came within about 0.6 eV of the hops. Every energy here is DFT's, but which sites a saddle joins, and the stability of each point in other directions, rest on that corrected potential.", "left_out": "The energies have no zero-point or thermal part, and no spin–orbit coupling. The cell is neutral, and the surface has no defects but those named."}, "known_errors": ["No measurement on a strained, capped, alloyed or partly covered metal was compared. Against 87 measured barriers on flat faces, mostly of metals, r²SCAN+rVV10's median error is 26% (0.08 eV), more often too high than too low, which misses our mark of 20%. Between cases that share an adatom or a substrate and differ by over 0.1 eV, it has the right order in 169 of 186 pairs, with a mean error of 47% of the mean difference. The measurements have errors too, and those of different laboratories sometimes differ severalfold. On the 67 that all three have, the median errors are 25% in r²SCAN+rVV10, 26% in PBEsol and 19% in RPBE.", "Against 26 measured adsorption energies of metal atoms, nearly all on metals, r²SCAN+rVV10's median error is 26% (0.53 eV; always guessing the measured median gives 15%), and it binds too strongly in 21. That misses our mark of 10%.", "A harder search from other starts, begun on another potential, was made for 24 random cases of this sort. It changed none of 31 barriers by over 0.03 eV, and 2 more had a value in only one of the searches. Rearranged structures are only met by chance, and it met one over 0.1 eV below the usual search's lowest in 1 of those cases. In one its lowest site was 1.6 eV (20%) higher.", "In 15 random cases on flat metals, two more layers with a finer k-mesh and more vacuum changed barriers by a mean of 0.01 eV (2% of their mean size) and at most 0.03 eV, and adsorption energies by a mean of 0.04 eV (1% or less of their mean size) and at most 0.14 eV. In 1 case the larger cell gave no barrier. In one more the two cells' lowest sites were unlike structures, 2.8 eV apart.", "In 11 random cases on flat metals, a wider cell changed barriers by a mean of 0.01 eV (3% of their mean size) and at most 0.07 eV, and adsorption energies by a mean of 0.04 eV (1% of their mean size) and at most 0.11 eV. In one more the two cells' lowest sites were unlike structures, 1.1 eV apart."], "meanings": "An adsorption energy is from the clean slab and the free atom, and is negative where the atom binds. A barrier for hopping is the highest saddle on the lowest route that was found from the adatom's lowest site to a copy of it, less that site's energy. A structure counts as rearranged, and not as a site, if an atom of the slab has left its place, or if the adatom lies over 2 Å below where it would touch the slab from above (by covalent radii). In an exchange the adatom takes a surface atom's place, and that atom becomes the adatom. Its barrier also counts from the lowest site.", "energies_eV": {"barrier for hopping, in the easiest direction": {"r²SCAN+rVV10": 0.968, "PBEsol": 1.02, "RPBE": 1.106}, "barrier for exchange with a surface atom": {"r²SCAN+rVV10": 1.115, "PBEsol": 1.004, "RPBE": 0.98}, "adsorption energy": {"r²SCAN+rVV10": -5.142, "PBEsol": -6.172, "RPBE": -4.993}, "energy after an exchange, from the adatom's lowest site": {"r²SCAN+rVV10": -1.478}}, "agreement_between_methods": ["The barrier for hopping spans 0.138 eV among these 3 methods, or 13% of their mean size.", "The adsorption energy spans 1.179 eV among these 3 methods, or 22% of their mean size.", "Of the easiest hop and exchange, the easiest hop is lower in r²SCAN+rVV10, while exchange is lower in RPBE, while the two lie within 0.02 eV in PBEsol.", "They agree on the sign of each energy that more than one of them gives."], "rates_per_second": {"about": "At 25, 100, 250 and 400 °C, for crossing one copy of that saddle from the site that its barrier counts from, by transition-state theory with no tunnelling or recrossing. Every method takes r²SCAN+rVV10's prefactors, which treat the adatom alone, on a held slab, as a quantum harmonic oscillator. The prefactors haven't been checked against measurements, and an error of 0.1 eV in a barrier changes a rate 49-fold at 25 °C and 5.6-fold at 400 °C.", "hopping, in the easiest direction": {"prefactor": "2.2e12, 2.2e12, 2.2e12, 2.2e12 (from vibrations of 2.2, 4.2 and 7.5 THz at the site, and 4.4 and 7.2 THz across the saddle)", "r²SCAN+rVV10": "9.6e-5, 1.9e-1, 1.0e3, 1.2e5", "PBEsol": "1.3e-5, 3.7e-2, 3.3e2, 5.1e4", "RPBE": "4.5e-7, 2.6e-3, 4.9e1, 1.2e4", "fastest_over_slowest": "2.2e2, 73, 21, 11"}, "exchange with a surface atom": {"prefactor": "2.2e12, 2.2e12, 2.2e12, 2.2e12 (assumed to be that for hopping in the easiest direction, so these rates may be tenfold off or more)", "r²SCAN+rVV10": "3.2e-7, 1.9e-3, 4.0e1, 9.9e3", "PBEsol": "2.4e-5, 6.1e-2, 4.7e2, 6.7e4", "RPBE": "6.0e-5, 1.3e-1, 8.0e2, 1.0e5", "fastest_over_slowest": "1.9e2, 67, 20, 10"}}, "routes_in_r²SCAN+rVV10": {"barrier for hopping, in the easiest direction": "Routes of this height span the whole plane. On the corrected potential one of them has 2 moves, of 2.7 and 2.8 Å, and advances by (5.5, 0.0) Å.", "barrier for exchange with a surface atom": "On the corrected potential the Cu atom that is pushed out ends 3.2 Å from where the adatom was."}, "sites_and_saddles_in_r²SCAN+rVV10": {"lowest site": {"place": "a long bridge (the lattice's own site)", "nearest_neighbours_A": "2 W at 2.40, 1 W at 2.75", "height_over_the_clean_slab's_outermost_atom_A": 1.82, "most_displaced_atom_of_the_slab": "Cu, by 0.18 Å", "adatom's_Bader_charge_e": -0.06, "adatom's_Hirshfeld_moment_muB": 0.0, "change_in_the_work_function_eV": -0.41, "atoms_around_the_adatom_A": "Mo 0.00 0.00 0.00; W -0.78 -1.38 -1.81; W 1.04 1.20 -1.81; W -1.72 1.21 -1.76; Cu 1.90 -1.34 -1.65; W 0.16 -0.11 -3.95"}, "saddle of the hop": {"energy_over_the_lowest_site_eV": 0.968, "place": "0.3 Å from a short bridge", "nearest_neighbours_A": "1 W at 2.31, 1 Cu at 2.36", "height_over_the_clean_slab's_outermost_atom_A": 1.75, "most_displaced_atom_of_the_slab": "Cu, by 0.30 Å", "adatom's_Bader_charge_e": 0.08, "adatom's_Hirshfeld_moment_muB": 0.0, "change_in_the_work_function_eV": -0.43, "adatom's_rough_share_of_the_motion_along_the_path": 0.89, "atoms_around_the_adatom_A": "Mo 0.00 0.00 0.00; W -1.58 0.15 -1.68; Cu 1.36 0.09 -1.93; W 0.21 2.49 -1.67; W -0.67 -2.40 -1.70; W 2.03 -2.48 -1.71; W 0.18 -1.18 -3.90; W -2.54 2.74 -1.74; W -0.66 1.40 -3.89"}, "saddle of the exchange": {"energy_over_the_lowest_site_eV": 1.115, "nearest_neighbours_A": "1 Cu at 2.44, 1 W at 2.45, 2 W at 2.53", "height_over_the_clean_slab's_outermost_atom_A": 1.32, "most_displaced_atom_of_the_slab": "Cu, by 1.68 Å, with its neighbours 1 Mo at 2.44, 1 W at 2.53, 2 W at 2.57 Å", "adatom's_Bader_charge_e": -0.05, "adatom's_Hirshfeld_moment_muB": 0.0, "change_in_the_work_function_eV": -0.18, "adatom's_rough_share_of_the_motion_along_the_path": 0.24, "atoms_around_the_adatom_A": "Mo 0.00 0.00 0.00; Cu 1.41 1.99 -0.05; W -1.18 -1.67 -1.35; W -1.86 1.12 -1.30; W 1.68 -1.38 -1.30; W -0.13 -0.19 -3.40; W 3.45 1.10 -1.33; W -0.11 3.62 -1.33"}, "end of the exchange": {"energy_over_the_lowest_site_eV": -1.478, "nearest_neighbours_A": "1 Cu at 2.51, 1 W at 2.67, 1 W at 2.68, 2 W at 2.69, 1 W at 2.72, 1 W at 2.75, 1 W at 3.12, 1 W at 3.13, 1 W at 3.17", "height_over_the_clean_slab's_outermost_atom_A": 0.1, "most_displaced_atom_of_the_slab": "Cu, by 2.55 Å, with its neighbours 1 W at 2.49, 1 Mo at 2.51, 1 W at 2.84, 1 W at 2.85 Å", "place": "in the place of the atom that it pushed out", "adatom's_Bader_charge_e": 0.11, "adatom's_Hirshfeld_moment_muB": 0.0, "change_in_the_work_function_eV": -0.13, "atoms_around_the_adatom_A": "Mo 0.00 0.00 0.00; Cu 0.99 1.41 1.82; W 0.89 -2.52 -0.09; W -2.67 0.00 -0.09; W 2.69 0.07 -0.04; W -0.84 2.56 -0.04; W -0.90 -1.27 -2.23; W 0.94 1.33 -2.21; W 1.82 -1.24 -2.21; W -1.78 1.31 -2.21; W -1.83 -2.58 -0.10; W 1.91 2.70 -0.10"}, "other site 1": {"energy_over_the_lowest_site_eV": 0.016, "place": "a long bridge (the lattice's own site)", "nearest_neighbours_A": "1 Cu at 2.42, 1 W at 2.44, 2 W at 2.59", "height_over_the_clean_slab's_outermost_atom_A": 1.58, "most_displaced_atom_of_the_slab": "Cu, by 0.31 Å", "adatom's_Bader_charge_e": -0.04, "adatom's_Hirshfeld_moment_muB": 0.0, "change_in_the_work_function_eV": -0.39, "atoms_around_the_adatom_A": "Mo 0.00 0.00 0.00; Cu -1.07 -1.51 -1.55; W 1.07 1.52 -1.58; W 1.70 -1.23 -1.51; W -1.73 1.20 -1.51; W 0.03 0.04 -3.69"}}, "clean_surface": {"work_function_eV": {"r²SCAN+rVV10": 4.79, "PBEsol": 4.75, "RPBE": 4.52}, "top_layer's_d_band_centre_from_the_Fermi_level_eV": {"r²SCAN+rVV10": {"Cu": -2.79, "W": 0.02}}}, "free_atom": {"moment_muB": {"r²SCAN+rVV10": 6.0, "PBEsol": 6.0, "RPBE": 6.0}}, "run_times": ["r²SCAN+rVV10 relaxation of a bulk metal in the DFT code (1 atoms): 9 s on 8 vCPUs (AMD EPYC).", "r²SCAN+rVV10 relaxation of a clean slab (64 atoms): 413 s on 16 vCPUs (AMD EPYC).", "search for sites and paths on the learned potential PET-MAD-S v1.6.0 (65 atoms): 542 s on 8 vCPUs (AMD EPYC).", "r²SCAN+rVV10 single points that steer the search in the DFT code, 7 runs (65 atoms): 264 to 483 s each on 16 vCPUs (AMD EPYC, Intel Xeon, Intel Xeon 6975P-C).", "search for sites and paths on the learned potential PET-OMat-S v1.0.0, corrected to the DFT points so far, 3 runs (65 atoms): 214 to 548 s each on 8 vCPUs (AMD EPYC).", "r²SCAN+rVV10 points that settle a minimum, and its search for lower states, in the DFT code, 3 runs (65 atoms): 488 to 870 s each on 16 vCPUs (AMD EPYC, Intel Xeon).", "r²SCAN+rVV10 points that settle a saddle, and its search for lower states, in the DFT code, 3 runs (65 atoms): 986 to 1,157 s each on 16 vCPUs (Intel Xeon, Intel Xeon 6975P-C).", "r²SCAN+rVV10 single point of a clean slab, with the search for lower states, in the DFT code (64 atoms): 517 s on 16 vCPUs (AMD EPYC).", "r²SCAN+rVV10 states of a free atom in the DFT code (1 atoms): 25 s on 8 vCPUs (AMD EPYC).", "r²SCAN+rVV10 single points for the adatom's vibrations in the DFT code, 2 runs (65 atoms): 223 to 386 s each on 16 vCPUs (Intel Xeon).", "PBEsol relaxation of a bulk metal in the DFT code (1 atoms): 8 s on 8 vCPUs (AMD EPYC).", "PBEsol relaxation of a clean slab, 2 runs (64 atoms): 23 to 314 s each on 16 vCPUs (AMD EPYC).", "PBEsol single point of a clean slab, with the search for lower states, in the DFT code (64 atoms): 272 s on 16 vCPUs (AMD EPYC).", "PBEsol states of a free atom in the DFT code (1 atoms): 10 s on 8 vCPUs (AMD EPYC).", "PBEsol points that settle a minimum, and its search for lower states, in the DFT code, 2 runs (65 atoms): 559 to 726 s each on 16 vCPUs (AMD EPYC 9755, Intel Xeon Platinum 8259CL).", "PBEsol points that settle a saddle, and its search for lower states, in the DFT code, 3 runs (65 atoms): 439 to 787 s each on 16 vCPUs (AMD EPYC 9755, Intel Xeon).", "RPBE relaxation of a bulk metal in the DFT code (1 atoms): 7 s on 8 vCPUs (AMD EPYC).", "RPBE relaxation of a clean slab, 2 runs (64 atoms): 32 to 581 s each on 16 vCPUs (AMD EPYC, AMD EPYC 9755).", "RPBE single point of a clean slab, with the search for lower states, in the DFT code (64 atoms): 456 s on 16 vCPUs (Intel Xeon).", "RPBE states of a free atom in the DFT code (1 atoms): 9 s on 8 vCPUs (AMD EPYC).", "RPBE points that settle a minimum, and its search for lower states, in the DFT code, 2 runs (65 atoms): 396 to 433 s each on 16 vCPUs (Intel Xeon 6975P-C).", "RPBE points that settle a saddle, and its search for lower states, in the DFT code, 3 runs (65 atoms): 498 to 995 s each on 16 vCPUs (AMD EPYC 9755, Intel Xeon)."]}